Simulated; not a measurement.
{"material": "amorphous Hf₀.₅Y₀.₅O₁.₅N₀.₁₇ on 4H-SiC", "family": "amorphous insulators on GaN and silicon carbide", "design": {"channel": "4H-SiC", "host": "Y", "guest": "Hf", "share": 0.5, "nitrogen": 0.1}, "what": "one cell of amorphous Hf₀.₅Y₀.₅O₁.₅N₀.₁₇", "formula": "Hf18Y18N6O54", "method": "Quenched from the melt with the learned potential PET-MAD, which also gave the vibrations, and relaxed with its cell in r²SCAN (our DFT code). The gap with vibrations is from one snapshot, so its difference from the gap at rest is noisy. A gap is at Γ. It passes over one filled level for every 20 anions, and up to as many empty ones that are spread over fewer than ten atoms. The optical permittivity is from r²SCAN in VASP.", "check_against_measurements": {"summary": "Barriers for holes were compared with 18 photoemission values from three groups, mostly of simple oxides on GaN. A change of insulator within one group's values was 0.63 eV off, against 1.03 eV for predicting no change, but among the metal oxides alone it was hardly better than predicting no change. Barriers for electrons failed the same check (1.6 eV off, no better than no change), and oxynitrides, the interface's own dipole and the other properties are unchecked.", "properties": {"barrier for holes": {"bar": "missed, with an error in a change of 0.63 eV, where 0.5 was allowed and predicting no change gives 1.03", "least_change_taken_as_resolved": "0.65 eV"}}, "failed": {"barrier for electrons": "an error in a change of 1.63 eV, against a bar of 0.50 and 1.60 for predicting no change"}}, "known_limit": "Against 12 measured cases on GaN and SiC, ten of this method's conduction edges were within about 0.8 eV, as often high as low. MgO's was about 3 eV too low, and that of an oxide of Al and Ti 1.5 eV too high. So a change in the barrier for electrons between insulators was no better than predicting none.", "caveats": ["By our own rule, a cell is partly crystallised if its cations' strongest Bragg peak is over half a perfect crystal's. Glassy ones have 0.15 to 0.4 of it, and some lie between.", "The hybrid's gaps of these glasses can miss those of real films by about 2 eV either way. Silica's is 9.9 eV against a measured 8.9 (Afanas'ev and Stesmans, 2000), and MgO's barriers on GaN are 2.3 eV for holes and 0.1 for electrons, against a measured 1.2 and 2.8 (Supardan and colleagues, 2019)."], "quench_ps": 13.8, "partly_crystallised": false, "density_g_cm3": 7.014, "optical_permittivity_zz": 4.176, "gap_ev": {"r2scan": 3.578, "hse06": 4.396, "dielectric_dependent_pbe0": 5.05, "dielectric_dependent_pbe0_with_vibrations": 4.796}, "cations": {"Hf": {"anions_around": 5.944, "median_bond_angstrom": 2.088}, "Y": {"anions_around": 6.222, "median_bond_angstrom": 2.303}}, "largest_force_left_ev_angstrom": 0.057, "structure_from_learned_potential": {"lattice_angstrom": [[11.1, 0.0, 0.0], [0.0, 11.1, 0.0], [0.0, 0.0, 11.1]], "sites_fractional": [["O", 0.9114, 0.6866, 0.9203], ["Y", 0.5571, 0.2674, 0.7743], ["Y", 0.4931, 0.6051, 0.899], ["O", 0.154, 0.705, 0.515], ["Hf", 0.058, 0.1104, 0.4289], ["Y", 0.2169, 0.8554, 0.3715], ["N", 0.394, 0.4437, 0.0152], ["N", 0.1379, 0.6399, 0.061], ["O", 0.7461, 0.9704, 0.366], ["O", 0.1765, 0.2027, 0.5263], ["Hf", 0.9727, 0.8579, 0.1333], ["O", 0.6693, 0.2267, 0.6083], ["Y", 0.1002, 0.3447, 0.6852], ["O", 0.2283, 0.4753, 0.6105], ["Y", 0.9347, 0.2915, 0.9482], ["Hf", 0.0614, 0.5784, 0.8915], ["Hf", 0.9012, 0.8603, 0.8662], ["O", 0.7505, 0.2436, 0.8397], ["Hf", 0.785, 0.6505, 0.3307], ["N", 0.2916, 0.9987, 0.995], ["Y", 0.2651, 0.2973, 0.959], ["Hf", 0.8713, 0.3874, 0.4188], ["O", 0.6153, 0.7169, 0.3802], ["O", 0.9236, 0.4801, 0.0166], ["O", 0.3846, 0.726, 0.0217], ["O", 0.3537, 0.903, 0.5058], ["O", 0.4803, 0.0824, 0.7495], ["N", 0.8831, 0.8192, 0.6868], ["Y", 0.4618, 0.0863, 0.1376], ["O", 0.8799, 0.7625, 0.4315], ["Hf", 0.4134, 0.9592, 0.8616], ["O", 0.9851, 0.02, 0.2097], ["N", 0.0524, 0.908, 0.9595], ["O", 0.8068, 0.5459, 0.4856], ["O", 0.9699, 0.2424, 0.3378], ["O", 0.1968, 0.4472, 0.2501], ["O", 0.3516, 0.4341, 0.421], ["O", 0.1858, 0.706, 0.8276], ["Y", 0.5502, 0.9252, 0.4176], ["Y", 0.3178, 0.5775, 0.1464], ["Hf", 0.4889, 0.5919, 0.3892], ["Hf", 0.5352, 0.3839, 0.104], ["O", 0.2908, 0.201, 0.1343], ["O", 0.7325, 0.2722, 0.3726], ["O", 0.4909, 0.4602, 0.7655], ["Y", 0.6504, 0.8589, 0.7653], ["O", 0.7877, 0.008, 0.8258], ["Hf", 0.8337, 0.1894, 0.6764], ["Y", 0.8098, 0.1233, 0.255], ["O", 0.204, 0.082, 0.3118], ["O", 0.4115, 0.6346, 0.558], ["O", 0.2494, 0.2174, 0.779], ["O", 0.6653, 0.9083, 0.5819], ["O", 0.0039, 0.5268, 0.7263], ["O", 0.9894, 0.194, 0.7786], ["Y", 0.2928, 0.2772, 0.3149], ["Hf", 0.2136, 0.7936, 0.9932], ["O", 0.8315, 0.1855, 0.0664], ["O", 0.5624, 0.4525, 0.4853], ["O", 0.1167, 0.4032, 0.8922], ["Hf", 0.1626, 0.06, 0.1274], ["O", 0.9151, 0.3235, 0.5894], ["O", 0.5049, 0.5237, 0.2235], ["O", 0.9343, 0.7008, 0.2138], ["O", 0.4539, 0.7926, 0.7797], ["O", 0.6478, 0.4769, 0.9932], ["Hf", 0.8389, 0.9113, 0.5214], ["Y", 0.3432, 0.099, 0.6012], ["O", 0.4756, 0.114, 0.4387], ["O", 0.6674, 0.7052, 0.9056], ["O", 0.4403, 0.2787, 0.6024], ["O", 0.706, 0.6776, 0.1582], ["O", 0.2619, 0.9569, 0.7328], ["Y", 0.2923, 0.7721, 0.6541], ["O", 0.4764, 0.915, 0.2328], ["Hf", 0.4091, 0.4564, 0.6069], ["O", 0.0332, 0.4987, 0.4181], ["Y", 0.9557, 0.6503, 0.5822], ["O", 0.3154, 0.6635, 0.3325], ["O", 0.8175, 0.8863, 0.0424], ["O", 0.057, 0.9343, 0.4522], ["O", 0.1651, 0.8689, 0.172], ["Y", 0.1322, 0.0627, 0.8376], ["Hf", 0.572, 0.2674, 0.4539], ["Y", 0.6209, 0.8504, 0.1098], ["Hf", 0.2052, 0.5456, 0.4363], ["O", 0.5489, 0.2214, 0.9898], ["Hf", 0.7745, 0.6008, 0.0153], ["O", 0.0933, 0.178, 0.0058], ["O", 0.6574, 0.0562, 0.1462], ["O", 0.4917, 0.271, 0.2545], ["O", 0.8366, 0.4836, 0.2609], ["Hf", 0.7018, 0.1, 0.9699], ["O", 0.9044, 0.0816, 0.5486], ["Y", 0.0207, 0.523, 0.191], ["N", 0.5719, 0.9582, 0.9482]]}, "structure_after_r2scan": {"lattice_angstrom": [[11.34, -0.04, 0.095], [-0.04, 11.015, -0.045], [0.095, -0.045, 10.921]], "sites_fractional": [["O", 0.9129, 0.6883, 0.9197], ["Y", 0.5628, 0.2733, 0.7746], ["Y", 0.5001, 0.6096, 0.8995], ["O", 0.1561, 0.7071, 0.5171], ["Hf", 0.0593, 0.109, 0.4169], ["Y", 0.223, 0.8586, 0.3734], ["N", 0.3926, 0.4405, 0.0108], ["N", 0.1356, 0.6338, 0.0598], ["O", 0.7434, 0.9414, 0.3411], ["O", 0.1776, 0.2096, 0.5113], ["Hf", 0.9736, 0.8606, 0.143], ["O", 0.6709, 0.2298, 0.6079], ["Y", 0.0974, 0.3415, 0.6779], ["O", 0.229, 0.4762, 0.6143], ["Y", 0.9366, 0.2846, 0.9447], ["Hf", 0.057, 0.5748, 0.8899], ["Hf", 0.8987, 0.8633, 0.8717], ["O", 0.754, 0.2445, 0.8392], ["Hf", 0.7843, 0.6504, 0.3338], ["N", 0.2923, 0.9947, 0.9977], ["Y", 0.2617, 0.2972, 0.9521], ["Hf", 0.8701, 0.3869, 0.4211], ["O", 0.615, 0.714, 0.3838], ["O", 0.9215, 0.4774, 0.0127], ["O", 0.3734, 0.7226, 0.0127], ["O", 0.3572, 0.9024, 0.5086], ["O", 0.4787, 0.0878, 0.7575], ["N", 0.8807, 0.8254, 0.6853], ["Y", 0.4596, 0.0847, 0.1432], ["O", 0.888, 0.7607, 0.4299], ["Hf", 0.4198, 0.9556, 0.8674], ["O", 0.9904, 0.0218, 0.2306], ["N", 0.0498, 0.9097, 0.9624], ["O", 0.8061, 0.5473, 0.4912], ["O", 0.9715, 0.2514, 0.3334], ["O", 0.1928, 0.4486, 0.2527], ["O", 0.3491, 0.4383, 0.4197], ["O", 0.1771, 0.707, 0.8235], ["Y", 0.5464, 0.9206, 0.4272], ["Y", 0.3133, 0.5762, 0.1428], ["Hf", 0.4841, 0.5943, 0.3857], ["Hf", 0.529, 0.3842, 0.1015], ["O", 0.29, 0.2036, 0.1308], ["O", 0.7325, 0.272, 0.3715], ["O", 0.4917, 0.4642, 0.7637], ["Y", 0.6545, 0.8586, 0.7668], ["O", 0.7829, 0.0079, 0.8296], ["Hf", 0.831, 0.1835, 0.6722], ["Y", 0.8118, 0.1202, 0.2593], ["O", 0.2112, 0.0766, 0.3083], ["O", 0.4114, 0.6365, 0.5588], ["O", 0.2435, 0.2141, 0.7684], ["O", 0.6708, 0.9187, 0.5816], ["O", 0.0025, 0.5222, 0.723], ["O", 0.9878, 0.1815, 0.7703], ["Y", 0.2881, 0.2795, 0.3168], ["Hf", 0.2086, 0.7899, 0.991], ["O", 0.8366, 0.1775, 0.0669], ["O", 0.557, 0.4541, 0.4788], ["O", 0.1136, 0.3987, 0.8875], ["Hf", 0.1671, 0.0595, 0.1231], ["O", 0.9115, 0.3215, 0.5926], ["O", 0.4997, 0.53, 0.216], ["O", 0.9316, 0.6982, 0.2099], ["O", 0.4616, 0.7919, 0.778], ["O", 0.6447, 0.4785, 0.9939], ["Hf", 0.8379, 0.9088, 0.5174], ["Y", 0.3445, 0.1017, 0.6053], ["O", 0.4835, 0.1098, 0.4428], ["O", 0.678, 0.7018, 0.8961], ["O", 0.4434, 0.2799, 0.602], ["O", 0.7087, 0.6782, 0.1582], ["O", 0.2698, 0.9543, 0.7378], ["Y", 0.2937, 0.7697, 0.657], ["O", 0.4756, 0.9146, 0.2409], ["Hf", 0.4065, 0.4575, 0.6066], ["O", 0.0314, 0.5012, 0.4251], ["Y", 0.958, 0.6511, 0.5829], ["O", 0.3136, 0.666, 0.3313], ["O", 0.8227, 0.8937, 0.0516], ["O", 0.0709, 0.94, 0.4686], ["O", 0.1594, 0.8656, 0.1726], ["Y", 0.1323, 0.0573, 0.8325], ["Hf", 0.572, 0.2682, 0.4509], ["Y", 0.6387, 0.8639, 0.139], ["Hf", 0.2027, 0.5464, 0.4374], ["O", 0.5516, 0.2235, 0.9886], ["Hf", 0.7749, 0.5996, 0.0125], ["O", 0.0956, 0.1764, 0.0024], ["O", 0.6525, 0.0732, 0.1559], ["O", 0.4861, 0.2735, 0.2583], ["O", 0.8358, 0.4841, 0.2633], ["Hf", 0.6983, 0.1049, 0.974], ["O", 0.8911, 0.0852, 0.5211], ["Y", 0.0183, 0.5195, 0.1918], ["N", 0.5722, 0.9564, 0.9623]]}, "run_times": ["r²SCAN and HSE06 on the channel's crystal in our DFT code (8 atoms): 8 s on 16 vCPUs (Intel Xeon).", "melt, quench and vibrations of the glass with PET-MAD, 6 runs (96 atoms): 2,187 to 2,296 s each on 4 vCPUs (AMD EPYC).", "r²SCAN relaxation of the glass in our DFT code, 6 runs (96 atoms): 299 to 790 s each on 16 vCPUs (AMD EPYC).", "levels of the glass in our DFT code, once with HSE06 and twice with dielectric-dependent PBE0, 6 runs (96 atoms): 404 to 632 s each on 16 vCPUs (AMD EPYC, Intel Xeon).", "melt and quench of the insulator on the channel with PET-MAD, 10 runs (270 atoms): 1,047 to 4,029 s each on 16 vCPUs (AMD EPYC).", "r²SCAN relaxation of the stack in our DFT code, 10 runs (366 atoms): 228 to 447 s each on 16 vCPUs (AMD EPYC, Intel Xeon)."]}